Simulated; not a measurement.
{"defect": "interstitial H", "place": "2.1 Å from the electrode's outer plane at interface 1", "stack": "monoclinic HfO₂(010) between TiN(001) electrodes with 7.5 more O per nm²", "series": ["Interstitial H, in a stack of monoclinic HfO₂(010) between TiN(001) electrodes with 7.5 more O per nm², by its depth", "Interstitials at interface 1, in a stack of monoclinic HfO₂(010) between TiN(001) electrodes with 7.5 more O per nm², by the element", "Interstitial H at the interface, for monoclinic HfO₂ between electrodes, by the electrode"], "model": "The clean cell has 304 atoms and an area of 107 Å², with sides of 10.6 and 10.7 Å. It repeats the electrode and the oxide with no vacuum, so it's a shorted capacitor with two interfaces, whose outer planes of metal are 21.9 Å apart. The electrode is 5 atomic planes of rock-salt TiN(001). It's strained by +2.5% and −3.0% in the plane, to fit the oxide, which has r²SCAN's lattice. The oxide has 8 O atoms beyond its formula for each interface. From interface 1 to 2, its planes of 8 cations have 16, 16, 16, 16, 16, 16, 16 and 16 O atoms before, between and after them. The learned potential PET-MAD annealed its faces from 2200 K, with springs that kept the electrode whole and the layers from mixing. r²SCAN took the lowest of 3 such stacks, tried 14 local disturbances on it (none of the last round lowered it by over 0.06 eV), and relaxed its atoms and period. It is one model, and a real interface has many structures.", "method": "Plane-wave PAW DFT, with waves that fade out about a cutoff of 510 eV and end at 561, a shifted 2×2×1 k-mesh and 0.2 eV of Gaussian smearing, extrapolated to none. The meta-GGA r²SCAN relaxed all the atoms. The screened hybrid HSE06, the meta-GGA LAK and the GGA PBEsol are single points on its structures. Each functional's last run had a search for lower electronic states, and a free spin unless a note says otherwise. A hybrid gives the oxide the widest gap of these, and is the least suited to the metal. The learned potential PET-MAD tried it in 14 voids of this region, and relaxed 30 more starts around the best. r²SCAN relaxed 6 of the resulting forms. Before r²SCAN's lowest form was chosen, another learned potential relaxed 64 distortions of the best so far, which gave no new form to try. The lattice is the clean stack's. Every formation energy includes r²SCAN's step to a 4×4×1 mesh, which is −0.03 eV. The oxide's band edges are its bulk's in the same functional, lined up by the potential at its inner atoms. The cell is neutral, so any charge on the defect comes from the electrodes, whose Fermi level sets it. Every value is for this cell's 9.4 × 10¹³ defects per cm², with no correction to a lone defect. Inside the oxide that density favours smaller charges, lowers a positive defect's levels and raises a negative one's. No value has vibrations or temperature.", "known_errors": "Against 10 measured barriers for electrons, in stacks with stoichiometric interfaces, HSE06 was 1.34 eV off on average (42% of their size), mostly too low. That failed our check, as it did no better between like cases than predicting no change. Against 8 measured barriers for electrons, in stacks with oxidised interfaces, HSE06 was 0.80 eV off on average (25% of their size), mostly too low. That failed our check, as it did no better between like cases than predicting no change. A defect's shift of the barrier had the measured sign in 9 of 9 cases in HSE06, as a median over sites, though 7 of those medians were under 0.1 eV. No formation energy or size of a shift was checked. Where this model's barriers differ from a real gate's, a defect inside the oxide can take another charge there, and its energy differs by about its charge times that. In r²SCAN, doubling the cell's area (at one k-point) lowered the formation energies of charged defects inside the oxide by 0.07 to 0.21 eV in HfO₂ (four cases, averaging 3.5% of their mean size) and by 0.4 to 0.5 eV in SiO₂ (three, 23%). It moved two in amorphous Al₂O₃ by −0.1 and +0.7 eV, the second of which had rebuilt the small cell's glass, and two at an interface by up to 0.06 eV. A harder search, from other random starts, agreed within 0.02 eV in 22 of 23 sampled cases, and lowered one O vacancy in a glass by 1.4 eV (23%). Both used only PET-MAD. Further starts from another learned potential lowered 5 of 50 cases by over 0.1 eV, by a median of 0.4 eV (19%) and up to 4.8, and the method says whether this case had those. No search annealed, so a lower form can still be missed, above all in a glass.", "notes": ["The defect's forces on r²SCAN's structure reach 0.7 eV/Å in PBEsol, so a relaxation of its own would lower that energy."], "conventions": "A formation energy exchanges atoms with H₂ molecules. Edges and peaks count from the Fermi level, and the near atoms' places from the defect, with z rising through the oxide from interface 1 to 2. The barrier runs from the Fermi level to the oxide's conduction edge. The bands' shift fades towards a far electrode because the two are shorted. The barrier's shift follows that of the bands back to the nearer interface, and a positive one raises the electrode's effective work function. A peak is one in the density of Kohn–Sham states on the oxide's atoms near the defect, between −5 and +2.8 eV, and isn't a charge transition level. An orbital of both spins that lay wholly on those atoms would count as two states.", "formation_energy_eV": {"HSE06": -0.42, "LAK": -0.33, "r²SCAN": -0.4, "PBEsol": -0.74}, "electron_barrier_of_the_clean_interface_eV": {"HSE06": 2.23, "LAK": 2.04, "r²SCAN": 1.93, "PBEsol": 1.67}, "shift_of_that_barrier_eV": {"HSE06": -0.01, "LAK": -0.01, "r²SCAN": -0.01, "PBEsol": -0.01}, "agreement_of_the_functionals": {"formation_energy": "the same sign in all, with a spread of 0.41 eV, or 87% of its mean size", "shift_of_the_barrier": "within 0.02 eV of zero in all, with a spread of 0.00 eV"}, "relaxed_structure": {"r²SCAN": {"bonds_angstrom": {"H305": {"O293": 0.99}}, "new_bonds_between_host_atoms_angstrom": {"Hf135–O293": 2.51}, "broken_bonds_angstrom": {"Ti118–O293": 2.9}, "largest_move_of_a_host_atom_angstrom": {"within 5 Å": 0.64, "beyond": 0.12}, "near_atoms_angstrom": {"H305": [0.0, 0.0, 0.0], "O293": [-0.65, 0.73, 0.09], "O289": [0.38, -1.52, -0.54], "O296": [1.9, 1.07, -0.41], "O140": [0.93, -1.13, 1.96], "Ti119": [-1.69, 0.67, -1.66], "N116": [0.47, 0.33, -2.45], "Hf136": [2.46, 0.05, 1.29], "O127": [-2.76, -0.63, -0.52], "Ti115": [0.18, -1.83, -2.32], "Ti118": [0.95, 2.3, -1.76], "O146": [1.27, 1.31, 2.45], "Hf132": [0.57, -2.88, 0.87], "Hf135": [-2.79, 0.18, 1.29], "Hf130": [-0.99, 2.79, 0.92], "Ti114": [2.46, -0.02, -1.9], "O142": [-1.44, 1.42, 2.43]}}}, "other_minima_without_the_electronic_search": {"r²SCAN": [{"eV_higher": 0.14, "bonded_to": "one O"}, {"eV_higher": 0.35, "bonded_to": "one N and one Ti"}, {"eV_higher": 0.68, "bonded_to": "two Ti and one N"}]}, "electrons": {"HSE06": {"oxide_edges_nearest_the_defect_in_the_clean_stack_eV": {"valence": -3.45, "conduction": 2.23}, "those_edges_as_the_layer_of_defects_shifts_them_eV": {"valence": -3.49, "conduction": 2.2}, "peaks_that_it_adds_in_that_gap": "none found", "bader_electrons_gained_by_the_electrode": 0.45, "bader_charges": {"H305": 0.64, "O293": -1.32}, "their_changes_from_the_clean_stack": {"O293": -0.14}, "spin_on_the_near_atoms_muB": 0.0, "shift_of_the_oxide's_bands_eV_by_distance_from_that_interface": {"5 Å": -0.02, "8 Å": -0.01, "11 Å": -0.02, "15 Å": -0.02, "18 Å": -0.02}}, "LAK": {"oxide_edges_nearest_the_defect_in_the_clean_stack_eV": {"valence": -2.76, "conduction": 2.04}, "those_edges_as_the_layer_of_defects_shifts_them_eV": {"valence": -2.79, "conduction": 2.01}, "peaks_that_it_adds_in_that_gap": "none found", "bader_electrons_gained_by_the_electrode": 0.44, "bader_charges": {"H305": 0.64, "O293": -1.31}, "their_changes_from_the_clean_stack": {"O293": -0.14}, "spin_on_the_near_atoms_muB": 0.0, "shift_of_the_oxide's_bands_eV_by_distance_from_that_interface": {"5 Å": -0.02, "8 Å": -0.01, "11 Å": -0.02, "15 Å": -0.02, "18 Å": -0.02}}, "r²SCAN": {"oxide_edges_nearest_the_defect_in_the_clean_stack_eV": {"valence": -2.65, "conduction": 1.93}, "those_edges_as_the_layer_of_defects_shifts_them_eV": {"valence": -2.68, "conduction": 1.9}, "peaks_that_it_adds_in_that_gap": "none found", "bader_electrons_gained_by_the_electrode": 0.42, "bader_charges": {"H305": 0.64, "O293": -1.3}, "their_changes_from_the_clean_stack": {"O293": -0.15}, "spin_on_the_near_atoms_muB": 0.0, "shift_of_the_oxide's_bands_eV_by_distance_from_that_interface": {"5 Å": -0.02, "8 Å": -0.01, "11 Å": -0.02, "15 Å": -0.02, "18 Å": -0.02}}, "PBEsol": {"oxide_edges_nearest_the_defect_in_the_clean_stack_eV": {"valence": -2.3, "conduction": 1.67}, "those_edges_as_the_layer_of_defects_shifts_them_eV": {"valence": -2.32, "conduction": 1.65}, "peaks_that_it_adds_in_that_gap": "none found", "bader_electrons_gained_by_the_electrode": 0.4, "bader_charges": {"H305": 0.63, "O293": -1.26}, "their_changes_from_the_clean_stack": {"O293": -0.16}, "spin_on_the_near_atoms_muB": 0.0, "shift_of_the_oxide's_bands_eV_by_distance_from_that_interface": {"5 Å": -0.02, "8 Å": -0.01, "11 Å": -0.02, "15 Å": -0.02, "18 Å": -0.02}}}, "run_times": ["survey of an interstitial's places with the learned potential PET-MAD (305 atoms): 227 s on 16 vCPUs (AMD EPYC).", "search of the defect's forms with the learned potential PET-MAD (305 atoms): 324 s on 16 vCPUs (Intel Xeon).", "relaxation with r²SCAN, 7 runs (304 to 305 atoms): 142 to 1,034 s each on 16 vCPUs (AMD EPYC).", "single point with r²SCAN, 4 runs (304 to 305 atoms): 328 to 1,666 s each on 32 vCPUs (AMD EPYC, Intel Xeon).", "relaxations with a learned potential, and not DFT (305 atoms): 11 s on one shared H100.", "single point with HSE06, 2 runs (304 to 305 atoms): 545 to 592 s each on one H200.", "single point with LAK, 2 runs (304 to 305 atoms): 719 to 1,378 s each on 32 vCPUs (AMD EPYC, Intel Xeon).", "single point with PBEsol, 2 runs (304 to 305 atoms): 434 to 780 s each on 32 vCPUs (AMD EPYC, Intel Xeon)."]}